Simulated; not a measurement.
{"formula": "LiTiMoO4", "space_group": "Cmcm", "property": "relaxed structure and formation energy", "method": {"name": "r²SCAN+U (U = 1.4 eV on Ti and 2.7 eV on Mo)", "program": "our DFT code", "known_error": "On oxides and halides with a U in our tests, it missed measured formation enthalpies by 0.03 eV per atom and volumes by 1% on average. Its competing phases and elements may have used any of our builds. Put on one zero, their energies agreed within 0.13 meV per atom in nine of ten, but about one magnetic run in fifty ended in another state."}, "notes": ["The hull is built from a list of measured and predicted phases of these elements, in the same method. Most of those were relaxed by a learned potential and then loosely by DFT, which in a few left the potential's cell as it was.", "The energies of the metals with a U, and of O₂, F₂ and Cl₂, each have a shift that is fitted to measured formation enthalpies.", "A label such as O1 counts that element's sites, in the structure's order.", "The formation energy is relative to bcc Li, Ti's fitted energy, Mo's fitted energy and O₂'s fitted energy.", "Our list of phases has no other structure of this formula, so none was compared.", "In r²SCAN+U, our DFT code puts Mo₂O₃, of which our lists have no measured sample, 0.2 eV per Mo below a mixture of Mo and MoO₂, with the metal at its fitted energy. VASP, whose U acts on other orbitals, puts it 0.1 eV above. So the energy of a reaction in which trivalent Mo changes its valence is unsure by a few tenths of an eV per Mo, which can bear on the energy above the hull.", "Its gap is called direct or indirect in the zone of the magnetic cell, which is twice as large as the crystal's primitive cell and folds its bands.", "The gap in r²SCAN+U may be too narrow, but a U on Mo or W can also open a gap in a crystal that is really a metal.", "r²SCAN+U can choose the wrong magnetic order, or give one to a crystal that really has none."], "caution": "Some of these results are doubtful; see the notes after them.", "values": {"formation_energy_eV_per_atom": -2.582, "energy_above_hull_meV_per_atom": 46, "band_gap_eV": 3.08, "gap_is_direct": false, "least_direct_gap_eV": 3.13, "density_g_per_cm3": 4.41, "volume_Å3_per_atom": 11.56, "magnetic_order": "antiferromagnetic", "kind_of_order_is_decided_in_this_method": true, "net_moment_μB_per_formula_unit": 0.0, "dimensions_of_bonding": 3, "is_polar": false, "nearest_neighbours_Å": {"Ti–O": 1.78, "Li–O": 1.9, "Mo–O": 2.1}, "neighbours": {"Li": "4 O (2 at 1.90 and 2 at 2.09 Å) [LiO₄ tetrahedron, uneven bonds, angles 86 to 121°]", "Ti": "4 O (2 at 1.78 and 2 at 1.89 Å) [TiO₄ tetrahedron, angles 98 to 112°]", "Mo": "6 O (2 at 2.10 and 4 at 2.16 Å) [MoO₆ octahedron]", "O1": "1 Ti at 1.78 Å, 1 Li at 1.90 Å and 1 Mo at 2.10 Å", "O2": "1 Ti at 1.89 Å, 1 Li at 2.09 Å and 2 Mo at 2.16 Å"}, "shortest_distances_of_other_pairs_Å": {"Li–Ti": 2.77, "Mo–Mo": 3.12, "Li–Mo": 3.41, "Ti–Mo": 3.48}, "lowest_mixture_of_other_formulas": [{"formula": "Li2TiO3", "space_group": "C2/c", "share_of_atoms": 0.429, "formation_energy_eV_per_atom": -2.877, "structure_is_from": "the Materials Project"}, {"formula": "Mo2O3", "space_group": "R-3c", "share_of_atoms": 0.357, "formation_energy_eV_per_atom": -1.926, "structure_is_by_analogy": true}, {"formula": "TiO2", "space_group": "I4_1/amd", "share_of_atoms": 0.214, "formation_energy_eV_per_atom": -3.301, "structure_is_from": "the Materials Project"}], "energy_above_that_mixture_meV_per_atom": 46}, "structure": {"cell": {"a": 5.828, "b": 8.914, "c": 6.231}, "sites": [["Li", "4c", 0, 0.3401, 0.25], ["Ti", "4c", 0, 0.6508, 0.25], ["Mo", "4a", 0, 0, 0], ["O", "8f", 0, 0.2358, 0.5155], ["O", "8g", 0.2444, 0.512, 0.25]], "relaxed_in": "r²SCAN+U (U = 1.4 eV on Ti and 2.7 eV on Mo)", "before_relaxation": {"source": "a calculated one from the Alexandria database", "space_group": "Cmcm", "cell": {"a": 5.867, "b": 8.964, "c": 6.482}, "sites": [["Li", "4c", 0, 0.3371, 0.25], ["Ti", "4c", 0, 0.6493, 0.25], ["Mo", "4a", 0, 0, 0], ["O", "8f", 0, 0.2387, 0.5216], ["O", "8g", 0.2491, 0.5139, 0.25]]}}, "notes_on_the_results": {"notes": ["DFT reaches this structure both by itself and after a learned potential has taken the relaxation's first steps. No distortion of lower symmetry was looked for, except any that an order of spins or orbitals brings, so the crystal may be unstable against one.", "Through its 4 O, Li shares an edge with 1 Ti, and corners with 2 Ti and 6 Mo. Through its 4 O, Ti shares an edge with 1 Li, and corners with 2 Li and 6 Mo. Through its 6 O, Mo shares edges with 2 Mo, and corners with 6 Li and 6 Ti.", "The TiO₂ in the mixture lies 8 meV per atom below its usual form, which is in space group P4_2/mnm (COD 9001681).", "Occupations of the d shells' natural orbitals, out of 1 for each spin, with U = 2.7 eV on Mo and 1.4 eV on Ti: Ti, 0.28, 0.25, 0.24, 0.20, 0.18 in both spins; Mo, majority 0.98, 0.97 × 2, 0.30, 0.28 and minority 0.26, 0.24, 0.11 × 2, 0.10.", "A U works against bonds between atoms of Mo or W, and favours moments in their place. In our tests the U stretched the Mo–Mo pairs of four halides 0.6 to 0.7 Å beyond their measured lengths, which r²SCAN alone missed by 0.2 to 0.3. It stretched two other crystals' by 0.2, and left several as they were. In this crystal, atoms of Mo or W have moments, and their polyhedra share edges or faces. Not all such neighbours really bond. But if these do, their moments, their couplings and the gap may be false, and a form with shorter bonds may be more stable. An oxide may also seem much more stable than it is: of 36 with such moments, the U lowered the energy above the hull in 28, and by over 100 meV per atom in 11."]}, "run_times": {"relaxation_and_ground_state": ["The learned potential PET-MAD, first guess at the structure, which DFT may not use (14 atoms): 11 s on 4 vCPUs (AMD EPYC).", "Our DFT code, r²SCAN+U single point, 12 runs: from 9 s (14 atoms, 60 k-points, light settings) to 35 s (28 atoms, 32 k-points, spin-polarised, light settings) on 4 vCPUs (Intel Xeon), summing to 4.2 min.", "Our DFT code, r²SCAN+U single point, 6 runs (spin-polarised): from 10 s (28 atoms, 32 k-points, light settings) to 34 s (28 atoms, 120 k-points) on 16 vCPUs (Intel Xeon), summing to 1.8 min.", "Our DFT code, r²SCAN+U search for the lowest filling of the orbitals (14 atoms, 3×3×3 k-mesh, spin-polarised, light settings): 84 s on 4 vCPUs (Intel Xeon).", "Our DFT code, r²SCAN+U relaxation, 5 runs (spin-polarised): from 8 s (14 atoms, 45 k-points, 6 steps) to 30 s (28 atoms, 36 k-points, 7 steps) on 16 vCPUs (Intel Xeon), summing to 88 s.", "Our DFT code, r²SCAN+U single point with band energies, 2 runs (28 atoms, 120 k-points, spin-polarised): 36 s (bands at 25 k-points) and 52 s (bands at 74 k-points) on 16 vCPUs (Intel Xeon).", "Together these used 99 vCPU-minutes."]}}